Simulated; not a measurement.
{"formula": "Ca5MnO6", "space_group": "C2/m", "property": "altermagnetism and spin splitting", "method": {"name": "r²SCAN+U (U = 1.7 eV on Mn)", "program": "dft", "known_error": "Its classing of a given order agreed with a second analysis for all 137 antiferromagnets in our tests, so it is as sure as the calculated order and structure."}, "notes": ["These values belong to the calculated collinear order, which may well not be the real one, and another order would have others.", "The remaining notes are on the crystal's structure and ground state.", "In our tests on oxides of divalent Mn or Ni, the gap in r²SCAN with a U was mostly too narrow, by up to 1.8 eV.", "r²SCAN+U can choose the wrong magnetic order, or give one to a crystal that really has none."], "caution": "The crystal's structure or ground state is in some doubt; see the notes after the results.", "structure": {"cell": {"a": 5.801, "b": 10.053, "c": 5.796, "beta": 109.44}, "sites": [["Ca", "2a", 0, 0, 0], ["Ca", "4g", 0, 0.3353, 0], ["Ca", "4h", 0, 0.167, 0.5], ["Mn", "2d", 0, 0.5, 0.5], ["O", "4i", 0.2557, 0, 0.745], ["O", "8j", 0.2459, 0.3367, 0.7474]], "relaxed_in": "r²SCAN+U (U = 1.7 eV on Mn)", "starting_structure": "a calculated one from the Alexandria database"}, "values": {"is_altermagnet": false, "largest_spin_moment_within_a_sphere_μB": 4.36}, "ground_state": {"method": "r²SCAN+U", "program": "dft", "energy_above_hull_meV_per_atom": 15, "magnetic_order": "antiferromagnetic", "kind_of_order_is_decided_in_this_method": false}, "notes_on_the_results": {"notes": ["In the calculated order, spins are opposed in 1/4 of the Mn–Mn pairs at 5.80 Å and in all at 6.70 Å. The real crystal's pattern can be another.", "It isn't an altermagnet, since a translation takes one spin's atoms to the other's, which makes the two spins' bands the same at every k-point. None of the orders that were searched is one.", "The remaining notes are on the crystal's structure and ground state.", "The magnetic order is undecided, since the lowest states are too close to rank with confidence.", "The gap depends on the order: in r²SCAN+U and on the same k-points, another state, with a net moment of 5.0 μB per formula unit, has a gap that is 0.36 eV narrower."]}}